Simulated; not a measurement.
{"formula": "LaRuGa3", "space_group": "Pm-3m", "property": "plasma frequency and Fermi velocity", "method": {"name": "r²SCAN", "program": "The DFT code and BoltzTraP2 26.3.1", "known_error": "In our tests on 28 metals, its plasma frequencies missed the measured ones by 13% in the median and were mostly too high, most of all in the magnets Fe and FeSn, at 1.7 and 2.6 times the measured."}, "notes": ["BoltzTraP2 interpolated the bands from 204 irreducible k-points. The sums over the Fermi surface are at 300 K, without spin–orbit coupling. The plasma frequency is Drude's, unscreened. All electrons are taken to have one mean free path λ, which isn't calculated. Correlations that make electrons heavier are left out.", "These are the figures of the magnetic order that is given, and can change much with that order."], "caution": "The crystal's structure or ground state is in some doubt; see the notes after the results.", "values": {"plasma_frequency_eV": 2.96, "rms_fermi_velocity_1e5_m_per_s": 3.52, "resistivity_times_mean_free_path_1e-16_ohm_m2": 23.5, "spin_polarisation_of_current_percent": 0}, "structure": {"cell": {"a": 6.582}, "sites": [["La", "3c", 0, 0.5, 0.5], ["Ru", "3d", 0.5, 0, 0], ["Ga", "1b", 0.5, 0.5, 0.5], ["Ga", "8g", 0.2013, 0.2013, 0.2013]], "relaxed_in": "r²SCAN", "starting_structure": "a calculated one, made by putting other elements into a structure from the Materials Project or the Crystallography Open Database and relaxing it with the learned potential PET-OMat"}, "ground_state": {"method": "r²SCAN", "program": "dft", "energy_above_hull_meV_per_atom": 67, "magnetic_order": "ferromagnetic", "kind_of_order_is_decided_in_this_method": false}, "notes_on_the_results": {"notes": ["The mean plasma frequency is 2.09 eV for the majority spin and 2.10 eV for the minority spin, which add in squares. In these sums the two spins have 0.16 and 0.35 states per eV and atom, with root-mean-square velocities of 4.39 and 3.02 × 10⁵ m/s. With one relaxation time, the current's spin polarisation is 0%.", "The remaining notes are on the crystal's structure and ground state.", "DFT often gives a metal weak moments that the real one lacks, so this one's may not be real."]}, "run_times": {"this_property": ["r²SCAN single point with band energies, 7 runs (15 atoms, 500 k-points, spin-polarised): from 19 s (bands at 40 k-points) to 88 s (bands at 320 k-points) on 16 vCPUs (AMD EPYC), summing to 6.2 min.", "BoltzTraP2, band interpolation and Boltzmann transport, 4 runs (15 atoms, 12 bands): from 3 s (19 irreducible k-points) to 5 s (204 irreducible k-points) on 4 vCPUs (AMD EPYC), summing to 16 s.", "Together these used 99 vCPU-minutes."]}}